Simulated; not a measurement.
{"formula": "Rb2InP2S7", "space_group": "C2/m", "property": "relaxed structure and formation energy", "method": {"name": "r²SCAN+rVV10", "program": "dft"}, "notes": ["A learned potential took the relaxation's first steps, and DFT finished it. No distortion of lower symmetry was looked for, except any that an order of spins or orbitals brings, so the crystal may be unstable against one.", "The hull is built from a list of measured and predicted phases of these elements, in the same method. Most of those were relaxed by a learned potential and then loosely by DFT, which in a few left the potential's cell as it was.", "A label such as P1 counts that element's sites, in the structure's order.", "The formation energy is relative to bcc Rb, fcc In, black P (measured enthalpies usually start from red P or else from white P, which lies higher) and orthorhombic S₈.", "Our list of phases has no other structure of this formula, so none was compared.", "The gap in r²SCAN+rVV10 is typically 20 to 30% too narrow, by our tests."], "structure": {"cell": {"a": 14.631, "b": 10.745, "c": 8.699, "beta": 110.15}, "sites": [["Rb", "8j", 0.1711, 0.213, 0.6605], ["In", "4g", 0, 0.3107, 0], ["P", "4i", 0.0587, 0, 0.9413], ["P", "4i", 0.3914, 0, 0.6825], ["S", "4i", 0.0008, 0, 0.6995], ["S", "4i", 0.2738, 0, 0.4804], ["S", "4i", 0.3614, 0, 0.9026], ["S", "8j", 0.0283, 0.3403, 0.3034], ["S", "8j", 0.1408, 0.1544, 0.0381]], "relaxed_in": "r²SCAN+rVV10", "before_relaxation": {"source": "a guess, made by putting other elements into another crystal's structure, and relaxing or resizing it with learned potentials", "space_group": "C2/m", "cell": {"a": 14.946, "b": 10.763, "c": 8.912, "beta": 109.78}, "sites": [["Rb", "8j", 0.1715, 0.224, 0.669], ["In", "4g", 0, 0.3119, 0], ["P", "4i", 0.0577, 0, 0.9411], ["P", "4i", 0.3894, 0, 0.6922], ["S", "4i", 0.0032, 0, 0.7061], ["S", "4i", 0.2716, 0, 0.5014], ["S", "4i", 0.3647, 0, 0.9105], ["S", "8j", 0.0335, 0.3403, 0.3008], ["S", "8j", 0.1375, 0.1543, 0.0356]]}}, "values": {"formation_energy_eV_per_atom": -0.854, "energy_above_hull_meV_per_atom": 0, "cohesive_energy_eV_per_atom": 3.6, "band_gap_eV": 2.27, "gap_is_direct": true, "least_direct_gap_eV": 2.27, "density_g_per_cm3": 2.96, "volume_Å3_per_atom": 26.74, "magnetic_order": "none", "dimensions_of_bonding": 3, "is_polar": false, "nearest_neighbours_Å": {"P–S": 1.98, "In–S": 2.55, "Rb–S": 3.33}, "neighbours": {"Rb": "9 S at 3.33 to 3.99 Å [1 more S at 4.34 Å]", "In": "6 S (2 at 2.55, 2 at 2.59 and 2 at 2.79 Å) [InS₆ octahedron, angles 76 to 99°]", "P1": "3 S (1 at 1.98 and 2 at 2.05 Å) and 1 P at 2.28 Å", "P2": "4 S (1 at 1.99, 2 at 2.06 and 1 at 2.11 Å)", "S1": "1 P at 1.98 Å and 4 Rb (2 at 3.49 and 2 at 3.99 Å)", "S2": "1 P at 1.99 Å and 4 Rb (2 at 3.40 and 2 at 3.51 Å)", "S3": "1 P at 2.11 Å, 2 In at 2.79 Å and 2 Rb at 3.66 Å", "S4 and S5": "1 P at 2.05 to 2.06 Å, 1 In at 2.55 to 2.59 Å (P–S–In 93 to 98°) and 2 Rb at 3.33 to 3.52 Å"}, "shortest_distances_of_other_pairs_Å": {"Rb–P": 3.9}, "lowest_mixture_of_other_formulas": [{"formula": "Rb2P2S6", "space_group": "Immm", "share_of_atoms": 0.417, "formation_energy_eV_per_atom": -0.821, "structure_is_from": "the Materials Project"}, {"formula": "In4(P2S6)3", "space_group": "P2_1/c", "share_of_atoms": 0.219, "formation_energy_eV_per_atom": -0.495, "structure_is_from": "the Materials Project"}, {"formula": "Rb4P2S6", "space_group": "P2_1/c", "share_of_atoms": 0.219, "formation_energy_eV_per_atom": -1.127, "structure_is_from": "the Materials Project"}, {"formula": "RbIn5S8", "space_group": "C2/m", "share_of_atoms": 0.146, "formation_energy_eV_per_atom": -0.904, "structure_is_from": "the Materials Project"}], "energy_above_that_mixture_meV_per_atom": -25}, "measured": ["Measured on Rb2InP2S7 (alpha, monoclinic P2_1/n, P21/c): band gap 3.23 eV (powder, 300 K, UV-vis diffuse reflectance)."], "notes_on_the_results": {"notes": ["Through its 6 S, In shares edges with 1 In and 2 P, and corners with 2 P. Through its 3 S, P1 shares corners with 2 In. Through its 4 S, P2 shares edges with 2 In. That count leaves out Rb.", "No moments survive from a start with parallel spins.", "The band gap is direct, at Γ."], "on_the_method": {"known_error": "On compounds with a large volume per atom in our tests, it missed measured formation enthalpies by 0.06 eV per atom and volumes by 1.7% on average. Its competing phases and elements may have used any of our builds. Put on one zero, their energies agreed within 0.13 meV per atom in nine of ten, but about one magnetic run in fifty ended in another state."}}, "run_times": {"relaxation_and_ground_state": ["The learned potential PET-MAD, first guess at the structure, which DFT may not use (24 atoms): 14 s on 4 vCPUs (Intel Xeon).", "r²SCAN+rVV10 single point, 2 runs (24 atoms): 8 s (18 k-points, spin-polarised) and 18 s (75 k-points) on 16 vCPUs.", "r²SCAN+rVV10 relaxation (24 atoms, 18 k-points, 7 steps): 16 s on 16 vCPUs (Intel Xeon).", "r²SCAN+rVV10 single point with band energies, 4 runs (24 atoms, 18 k-points): from 11 s (bands at 17 k-points) to 24 s (bands at 68 k-points) on 16 vCPUs (Intel Xeon), summing to 71 s.", "Together these used 31 vCPU-minutes."]}}